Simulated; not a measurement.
{"step": "SiHCH3* → SiCH3* + H*", "face": "tetragonal WSi₂(112)", "about": "Part of a network of reactions for the thermal atomic layer deposition of WSi2 on itself. The slab was cut from the crystal at rev-vdW-DF2's lattice (a = 3.226, c = 7.858 Å), and is 8.4 Å thick, with its lowest 57% of atoms held and Si outermost. In rev-vdW-DF2 it had the lowest surface energy of 19 endings of 9 low-index faces that aren't polar, each in its smallest cell, at chemical potentials midway between those of the film's equilibria with its two neighbouring solids. In rev-vdW-DF2's tests of this slab with Cl, CO and an adatom, a finer k-mesh than the energies' moved an energy of adsorption by up to 0.005 eV (0.3%), a wider cell (where the site was the same) by 0.04 eV (2.4%), and more held layers by 0.09 eV (5.5%), where the percentages are of those energies' mean size. Its outer atoms shift off their symmetric places, in patterns that lie within 0.02 eV a cell of one another. The film is taken to be this form of the crystal, though it may grow in another, or be amorphous.", "method": "Plane-wave PAW DFT in our DFT code. rev-vdW-DF2 made the structures and vibrations, from starts that learned potentials proposed, and r²SCAN+rVV10, optB88-vdW and RPBE are single points on those structures. optB88-vdW is close kin to rev-vdW-DF2, so their agreement shows little, and RPBE has no dispersion, so it binds large fragments too weakly. A star marks what is adsorbed. Each fragment is alone in its cell on a clean face, where a film that grows is crowded and rough. Energies are electronic, with no zero-point energy unless they say so. The slab is W24Si60, with its lowest 48 atoms held, in a cell of 1.24 nm² by 25 Å, with a dipole correction. Its k-mesh is 2×2 shifted for structures and 3×3 for energies, which are extrapolated from a Gaussian smearing of 0.2 eV. Each energy had a search for lower electronic states. rev-vdW-DF2's also tested for a magnet, and the other methods have spin only where it found one. Wavenumbers are with the slab held still, so by the reduced mass the stretch of a bond to one of its atoms is too low, by up to about half where that atom is much the lighter. Reactants and products are each at their lowest found, and apart, from runs that aren't among those timed here. Atoms count as bonded within 1.22 times the sum of their covalent radii plus 0.1 Å, and hollows of different stacking aren't told apart.", "search": "The learned potential PET-MAD began 18 scans and 40 guesses with the bonds half made, and refined the lowest, which it also tried at 24 other places. Another learned potential climbed from 32 copies of the lowest tops. DFT tried 3 of the lowest paths, and a lower one may exist. Moves between sites and conformers are taken to be faster than the step. One calculator jumped between all these structures, which is the likely cause of any warning on its trajectory's energy.", "known_errors": ["Against 15 barriers of small molecules on Ru, Rh, Ir and NiAl, derived from measurements (three are those of functionals that match molecular beams, one of them RPBE), the mean absolute error was 0.41 eV (46% of the mean size) in rev-vdW-DF2, 0.50 (55%) in r²SCAN+rVV10, 0.35 (39%) in optB88-vdW and 0.16 (18%) in RPBE. On average rev-vdW-DF2 put the 7 from the gas 0.56 eV (77%) too low, the 5 splittings on the surface 0.29 eV (31%) too low and the 3 recombinations 0.28 eV (22%) too high. In rev-vdW-DF2, 29 differences between them of over 0.2 eV (0.87 on average) were 58% off, and 86% had the right sign. So rev-vdW-DF2 missed our pass mark (0.2 eV and 25%, with differences under 50% off and 85% right in sign). RPBE met it. Trends between faces are barely tested. No measured case had a halogen, a precursor or a large ligand, or was on Mo or a silicide.", "A random 162 steps were searched again on PET-MAD alone, about three times as hard and from another seed. In rev-vdW-DF2 its top was over 0.1 eV lower (about 14% of a typical barrier) in 24, and that much higher in 11. Only 10 of the lower ones were converged saddles that lead to the products, and those were at most 0.5 eV lower.", "As a test of the program alone, VASP made r²SCAN+rVV10 single points on the same structures for 1099 steps of smaller fragments without spin. Its barriers differed from our DFT code's by a mean 0.004 eV (0.6% of their mean size), and by at most 0.03."], "outcome": "The top is a saddle that was converged on DFT's forces, with a negative curvature along its mode. DFT relaxations from its two sides gave the structures before and after it. Those could stop at 0.05 eV/Å, so either may be a shelf and no true minimum.", "top_above_the_reactants_eV": {"rev-vdW-DF2": 0.51, "r²SCAN+rVV10": 0.58, "optB88-vdW": 0.56, "RPBE": 0.53, "range": "0.07 eV, 13% of their mean size (0.07 eV without RPBE)"}, "reaction_energy_eV": {"rev-vdW-DF2": -0.24, "r²SCAN+rVV10": -0.3, "optB88-vdW": -0.22, "RPBE": -0.31, "range": "0.09 eV, 34% of their mean size (0.08 eV without RPBE)", "signs": "agree"}, "rates": {"about": "By transition-state theory, at kT/h over the highest in free energy of the top and the two sides, with no tunnelling, diffusion or count of equivalent paths. Where two fragments meet, a constant is per site, and is to be multiplied by both coverages. The adsorbate's atoms vibrate harmonically on a rigid slab, with imaginary modes and those under 50 cm⁻¹ raised to that, which understates the entropy of what is loosely bound.", "°C": [200, 300, 400], "forward": {"rev-vdW-DF2_zero_point_change_to_the_top_eV": -0.06, "rev-vdW-DF2_prefactor_over_the_top_at_300_°C_per_s": "6.2e+12", "log10_rate_constant_per_s": {"rev-vdW-DF2": [7.9, 8.8, 9.4], "r²SCAN+rVV10": [7.2, 8.2, 8.9], "optB88-vdW": [7.4, 8.4, 9.1], "RPBE": [7.7, 8.6, 9.3], "range": [0.7, 0.6, 0.5], "range_without_RPBE": [0.7, 0.6, 0.5]}}, "backward": {"rev-vdW-DF2_zero_point_change_to_the_top_eV": -0.05, "rev-vdW-DF2_prefactor_over_the_top_at_300_°C_per_s": "8.0e+12", "log10_rate_constant_per_s": {"rev-vdW-DF2": [5.4, 6.7, 7.7], "r²SCAN+rVV10": [4.0, 5.6, 6.7], "optB88-vdW": [5.0, 6.4, 7.4], "RPBE": [4.4, 5.9, 7.0], "range": [1.4, 1.1, 1.0], "range_without_RPBE": [1.4, 1.1, 1.0]}}}, "in_rev-vdW-DF2": {"apart": {"SiHCH3*": "Si to 1 Si and 1 W", "SiCH3*": "Si to 2 Si and 1 W", "H*": "H to 1 Si"}, "along_the_path": {"before": {"eV_against_the_top_on_the_structures_mesh": -0.06, "parting_Si5–H6_Å": 1.71, "bonded": "Si to 2 Si and 1 W; H to 1 W"}, "top": {"eV_against_the_top_on_the_structures_mesh": 0.0, "parting_Si5–H6_Å": 2.03, "bonded": "Si to 2 Si and 1 W; H to 1 W"}, "after": {"eV_against_the_top_on_the_structures_mesh": -0.09, "parting_Si5–H6_Å": 2.58, "bonded": "Si to 2 Si and 1 W; H to 1 Si and 1 W"}}, "at_the_top": {"bonds_to_the_slab_Å": {"Si5–Si(s)": [2.27, 2.29], "Si5–W(s)": [2.58], "H6–W(s)": [1.78]}, "own_bonds_Å": {"C1–H2": 1.1, "C1–H3": 1.1, "C1–H4": 1.1, "C1–Si5": 1.88}, "bader_charge_e": -0.06, "bader_charges_e": {"C1": -0.71, "H2": 0.04, "H3": 0.03, "H4": 0.03, "Si5": 0.86, "H6": -0.32}, "work_function_eV": {"clean": 4.63, "with_it": 4.26}, "d_band_centre_of_the_bonded_atoms_when_clean_eV": -0.31, "largest_move_of_a_slab_atom_Å": 0.55, "wavenumbers_cm-1": "394i 94 106 114 215 270 339 632 705 750 756 1221 1390 1396 1689 2943 3024 3034", "structure_Å": "C1 0.00 0.00 2.77; H2 -1.07 -0.21 2.66; H3 0.49 -0.87 3.23; H4 0.14 0.87 3.42; Si5 0.75 0.32 1.08; H6 1.12 -1.58 0.50; W(s) 0.65 -1.02 -1.12; Si(s) -0.34 1.57 -0.46; Si(s) 2.87 0.51 0.22"}}, "run_times": ["a search for a fragment's poses with the learned potential PET-MAD (90 atoms): 185 s on 16 vCPUs (AMD EPYC).", "a search for a step's saddles with the learned potential PET-MAD (90 atoms): 1,040 s on 16 vCPUs (AMD EPYC).", "rev-vdW-DF2 search for a saddle and its ends in our DFT code, with the learned potential PET-MAD choosing the steps (90 atoms): 667 s on 16 vCPUs (AMD EPYC).", "rev-vdW-DF2 relaxation of a slab in our DFT code (84 atoms): 26 s on 16 vCPUs (AMD EPYC).", "rev-vdW-DF2 single point on a slab in our DFT code, with a search for lower electronic states, 3 runs (84 to 90 atoms): 16 to 317 s each on 16 vCPUs (AMD EPYC).", "r²SCAN+rVV10 single point on a slab in our DFT code, with a search for lower electronic states, 2 runs (84 to 90 atoms): 82 to 149 s each on 16 vCPUs (AMD EPYC).", "optB88-vdW single point on a slab in our DFT code, with a search for lower electronic states, 2 runs (84 to 90 atoms): 29 to 62 s each on 16 vCPUs (AMD EPYC).", "RPBE single point on a slab in our DFT code, with a search for lower electronic states, 2 runs (84 to 90 atoms): 19 to 40 s each on 16 vCPUs (AMD EPYC).", "searches for saddles and their ends with a learned potential, and not DFT (90 atoms): 32 s on one shared H100.", "rev-vdW-DF2 force constants of an adsorbate by finite differences in our DFT code (90 atoms): 513 s on 16 vCPUs (AMD EPYC)."]}